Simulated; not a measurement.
{"formula": "LaAg3", "space_group": "P6_3/mmc", "property": "relaxed structure and formation energy", "method": {"name": "r²SCAN", "program": "dft", "known_error": "On alloys and other crystals with few anions or none in our tests, it missed measured formation enthalpies by 0.05 eV per atom and volumes by 1.5% on average. Its competing phases and elements may have used any of our builds. Put on one zero, their energies agreed within 0.13 meV per atom in nine of ten, but about one magnetic run in fifty ended in another state."}, "notes": ["A learned potential took the relaxation's first steps, and DFT finished it. No distortion of lower symmetry was looked for, except any that an order of spins or orbitals brings, so the crystal may be unstable against one.", "The hull is built from a list of measured and predicted phases of these elements, in the same method. Most of those were relaxed by a learned potential and then loosely by DFT, which in a few left the potential's cell as it was.", "In our tests the cohesive energies of 22 transition metals missed by 0.4 eV per atom on average, and a compound carries its elements' errors in proportion.", "The states at the Fermi level are averaged over about 0.1 eV.", "The formation energy is relative to double hcp La and fcc Ag."], "values": {"formation_energy_eV_per_atom": -0.19, "energy_above_hull_meV_per_atom": 76, "cohesive_energy_eV_per_atom": 3.33, "band_gap_eV": 0.0, "states_at_fermi_level_per_eV_per_atom": 0.56, "unenhanced_sommerfeld_coefficient_mJ_per_K2_per_mol_of_atoms": 1.32, "density_g_per_cm3": 8.26, "volume_Å3_per_atom": 23.24, "magnetic_order": "none", "dimensions_of_bonding": 3, "is_polar": false, "nearest_neighbours_Å": {"Ag–Ag": 2.88, "La–Ag": 3.26}, "neighbours": {"La": "12 Ag (6 at 3.26 and 6 at 3.35 Å) [distorted anticuboctahedron]", "Ag": "6 Ag (2 at 2.88 and 4 at 2.93 Å) and 4 La (2 at 3.26 and 2 at 3.35 Å)"}, "lowest_mixture_of_other_formulas": [{"formula": "La14Ag51", "space_group": "P-6", "share_of_atoms": 0.707, "formation_energy_eV_per_atom": -0.253, "structure_is_from": "the Materials Project"}, {"formula": "LaAg2", "space_group": "Imma", "share_of_atoms": 0.293, "formation_energy_eV_per_atom": -0.3, "structure_is_from": "the Materials Project"}], "energy_above_that_mixture_meV_per_atom": 76}, "structure": {"cell": {"a": 6.678, "c": 4.815}, "sites": [["La", "2c", "1/3", "2/3", 0.25], ["Ag", "6h", 0.8562, 0.7124, 0.25]], "relaxed_in": "r²SCAN", "before_relaxation": {"source": "a guess, made by putting other elements into a known structure and scaling its cell", "space_group": "P6_3/mmc", "cell": {"a": 6.802, "c": 4.785}, "sites": [["La", "2c", "1/3", "2/3", 0.25], ["Ag", "6h", 0.8491, 0.6982, 0.25]]}}, "notes_on_the_results": {"notes": ["Another structure of this formula, one from OQMD in space group Cmcm, lies 70 meV per atom below the crystal. That structure has a formation energy of −0.260 eV per atom and 22.6 Å³ per atom, and is listed with 8 atoms in its primitive cell. On its own mesh of k-points, that structure's gap is zero in r²SCAN.", "The relaxed crystal is itself among the listed phases, one built by analogy.", "No lower state came from starting with parallel or opposed spins."]}, "run_times": {"relaxation_and_ground_state": ["The learned potential PET-MAD, first guess at the structure, which DFT may not use (8 atoms): 15 s on 4 vCPUs (AMD EPYC).", "r²SCAN single point, 8 runs (8 atoms): from 7 s (288 k-points, light settings) to 19 s (640 k-points) on 4 vCPUs (Intel Xeon), summing to 1.9 min.", "r²SCAN single point, 3 runs (16 atoms, spin-polarised, light settings): from 10 s (108 k-points) to 15 s (144 k-points) on 16 vCPUs (AMD EPYC), summing to 39 s.", "r²SCAN relaxation (8 atoms, 288 k-points, 5 steps): 28 s on 4 vCPUs (Intel Xeon).", "r²SCAN single point with band energies (8 atoms, 288 k-points, bands at 120 k-points): 18 s on 4 vCPUs (Intel Xeon).", "Together these used 22 vCPU-minutes."]}}